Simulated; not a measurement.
{"film": "amorphous In–Si oxide (In:Si = 14:1)", "defect": "one added H", "series": "Added H atoms in amorphous In–Si oxide (In:Si = 14:1), from site to site", "method": "Plane-wave PAW DFT in our DFT code, at the one k-point (¼, ¼, ¼) and at the film's own fixed lattice. r²SCAN found the structures, with the middle of a smooth cutoff at 330 eV in the searches and then at 540 eV. HSE06, DD-PBE0 and HISS are single points at those structures, at 510 eV. DD-PBE0 has 1/ε∞ = 0.252 of exact exchange, by the film's calculated ε∞, and HISS is a double range-separated hybrid. An even number of electrons was relaxed without spin, and then tested for a lower magnetic state in r²SCAN, but in the hybrids only at saddles with a narrow gap. \"HSE06, relaxed\" is no single point, but has each structure converged again in HSE06. At each charge DFT relaxed starting structures about the site, and for a full shell that stayed there a learned potential proposed more. The lowest form at the site was taken, which needn't be the lowest in the cell. Where hops were searched, it then settled, step by step, into any lower minimum that it reaches with its electrons kept, either over less than 0.2 eV or, if that minimum is no hop away, by a way no higher than its lowest hop. Values are for the settled form unless they say otherwise. H was searched throughout one sphere, of radius 3.5 Å about an O, so its forms lie at different places. At +1 it's a hydroxyl. At −1 it was searched as H⁻ on metal, and separately as a hydroxyl beside two electrons that metals trap within 4.2 Å of the H, and a level takes the lower of those in each method unless it says otherwise. That second search mostly began by drawing two metals together as the O between them made way, or by making room for a lone pair on any Sn, Sb or Ge. It had no learned potential, hops or settling, so how fast its form arises is unknown, and charge 0 wasn't started from it. A formation energy has the Fermi level at the conduction edge, counts O from ½O₂ and H from ½H₂ at rest, and has Kumagai and Oba's correction for a charge's images. A level (q/q′) is the Fermi level at which those charges tie. Levels are counted from the same method's conduction edge in the perfect cell, with its atoms at rest, so a negative one is in the gap and a positive one in the band. That edge is at Γ, from a 2×2×2 mesh. Electrons that spread over more than a quarter of the atoms are the band's, and give no value. Atoms' shares and charges, lengths and harmonic wavenumbers are r²SCAN's. A free energy adds the ideal gas and three modes for each atom that comes or goes, and no other change in the film's vibrations or edges. To see whether the glass itself had relaxed, each full shell's form was undone, with any missing O put back in the best of up to 25 holes. A form one hop away wasn't, and may include such a gain. It's the end of one of the lowest few hops, and others may end lower. A metal counts as bonded to O and to H within 2.65 and 2.45 Å for In and 2.15 and 1.95 Å for Si. A bond to O is broken or made if it passes that by 0.15 Å on both sides. Coordinates are in Å from the O, the vacant site, the H or the middle of two H.", "film's_making": "The film is modelled by 6 cubic and periodic cells of 152 atoms, with no surface and no hydrogen of their own. They're fully oxidised (In at +3, Si at +4), so no cation dopes them, and they have no carriers. A learned potential cooled each from a melt, at 30 K/ps from 1,900 to 700 K, at no pressure. Its cations began mixed at random, and cells so small can't show whether they would separate. 1 more of this film's cells was dropped for beginning to crystallise. r²SCAN relaxed the cells to zero pressure, though a cube keeps a shear stress, mostly of 1 to 2 GPa, and aged them: it put a vacancy (neutral, and +2) or a proton at each O, or a hydride beside each metal atom, relaxed, undid that and relaxed again, and kept forms that were over 0.04 eV lower with no O–O or metal–metal bond. A wider search can still find lower ones. A sputtered or ALD film isn't made so, and its structure may differ.", "known_errors": "A random sample of defects was repeated, across some tens of amorphous oxides of In or Sn with various other cations. At the same structures, 34 r²SCAN levels differed in VASP by 0.03 eV, and 70 formation energies by 0.05 (root mean squares; 2 and 4% of the gap). From each method's conduction edge, 136 levels lay on average 0.53 eV higher in r²SCAN than in the RPA with G₀W₀'s edge, and 0.38 higher in HSE06 (20 and 14% of G₀W₀'s gap). DD-PBE0's and HISS's differed from the RPA's by 2 and 4% of it (root mean squares), though their gaps are 19 and 23% wider. None of those was a one-electron level, or that of a hydroxyl's own search. At 16 sites in ten oxides with other cations than In, Ga and Zn, about 50% more starts were added to r²SCAN's search for a hydroxyl at −1. Fourteen kept their energy within 0.05 eV. One came out 0.09 eV higher, and one 0.74 lower, which lowers its level by about a third of r²SCAN's gap. The following tests are of the same methods in amorphous In–Ga–Zn oxides. At 34 sites r²SCAN's search was repeated with twice the effort and another seed. Of their 60 forms, 49 kept their energy within 0.05 eV. Seven came out lower, by up to 0.4 eV (about 30% of r²SCAN's gap), and four higher, by up to 0.75. Forms in five compositions were relaxed again in cells eight times as large, in r²SCAN at the lower cutoff and with no new search. Some bare vacancies then gave their electrons to the band, and fell by 0.4 to 1.5 eV (30% of r²SCAN's gap or more), so the small cell can hold forms that a film wouldn't. They were all three neutral ones whose filled level lay within 0.3 eV of the conduction edge, three of 13 from there to 0.7, and seven of nine at +1 within 0.6, but none of 13 deeper forms. With electrons kept at the defect, 39 levels moved by 0.05 eV (root mean square; 4% of that gap), and 81 formation energies by 0.06, but 20 others, in which more than five atoms move over 0.5 Å, by 0.18 (15%). Those tests were made before the hydroxyl was searched at −1. With about twice the starts its energy stayed within 0.05 eV at 17 of 24 sites, fell at six, by up to 0.3 eV (about 25% of r²SCAN's gap), and rose at one, by 0.4. A site then also starts from the whole cell's other minima, which lowered about one in eight, by a median of 0.3 eV and up to 1.2. Others may be missed by as much. In cells eight times as large, 20 forms with two electrons trapped beside one H were relaxed again too. Five of the nine whose filled level lay over r²SCAN's conduction edge or within 0.3 eV of it gave them to the band, but none of 11 deeper ones. With their electrons kept, their levels moved by 0.05 eV (root mean square; 3% of r²SCAN's gap). With the hydroxyl, 13 r²SCAN levels differed in VASP by 0.02 eV (2% of the gap), and 11 lay on average 0.57 eV over the RPA's, HSE06's 0.36 over, DD-PBE0's 0.04 under and HISS's 0.06 over (19, 12, 1 and 2% of G₀W₀'s gap). The correction for images puts its whole charge at the H, which by a model of two point charges lowers its level by about 0.02 eV.", "lab_check": "Nothing that this method gives for defects in this film has been checked against measurements. Against six measured amorphous oxides with Sn or Mg, HSE06's gaps were on average 31% too narrow, and HISS's and DD-PBE0's 12 and 15% off (root mean squares). What follows is of the same method in oxides of In, Ga and Zn alone. We found no measured thermodynamic level or formation energy of this defect in an amorphous film, so those and their trends with composition are unchecked. r²SCAN and HSE06 make H a shallow donor in crystalline ZnO, In₂O₃ and β-Ga₂O₃, as H or muonium is observed to be, while DD-PBE0 and HISS put its (+1/−1) level 0.3 eV under β-Ga₂O₃'s conduction edge. In dense amorphous InGaZnO₄ each method makes the lowest H⁺ stabler than the lowest H⁻ up to the conduction edge, in all eight cells, and in HSE06 no neutral atom was stable at any of 58 sites, as measured carriers and muons imply. A hydroxyl beside two trapped electrons, which was searched after that check, is stabler than the cell's lowest H⁺ at the edge in one of them in DD-PBE0 and HISS, and in none in r²SCAN or HSE06. With no bar set, H⁻'s filled level there (at the 50 or so sites where it stood out from the valence band) was on average 27% shallower in HSE06 than a measured state that grows with H but may be OH's, and 3 to 6% deeper in HISS and DD-PBE0. Five of hydrogen's harmonic wavenumbers in crystalline ZnO and In₂O₃ were 5.3% from measured ones in r²SCAN (root mean square, with the stretches' anharmonicity taken out), which just misses our bar of 5%. HSE06's gap of amorphous InGaZnO₄ is 21% under measured ones, and DD-PBE0's and HISS's are 8 to 9% over.", "cell": {"atoms": "In56 Si4 O92", "side_Å": 12.58, "film's_density_g/cm³": 6.66}, "site": "cell 6, site 119, an O that was chosen at random, apart from its cell's others", "cell's_gap_eV": {"r²SCAN": 0.95, "HSE06": 1.94, "DD-PBE0": 2.65, "HISS": 2.92, "HSE06, relaxed": 2.03}, "calculated_static_permittivity_in_the_correction": 15.2, "charges": [{"charge": "+1", "starting_structures": "55, of which 14 went to another place or bonding", "hydrogen_is": "a hydroxyl", "hydrogen": [{"nearest_O_Å": 1.02, "next_O_Å": 1.48, "between_those_O_Å": 2.46, "nearest_O's_metals": "In at 2.17 Å (6 O), In at 2.28 Å (6 O), In at 2.33 Å (7 O)", "Bader_charge_e": 0.62}], "from_the_chosen_site_Å": 1.32, "film's_change": {"furthest_move": "O by 2.28 Å", "move_over_0.5_Å": "6 O and 3 In", "bonds_broken": "9 In–O and 1 Si–O", "bonds_made": "9 In–O"}, "atoms_within_3.5_Å_xyz": "H 0.00 0.00 0.00; O -0.84 0.37 -0.45; O 1.43 -0.18 0.33; In 0.65 2.15 -0.57; In -1.13 -0.98 -2.13; In 1.02 -1.63 1.89; In -2.71 0.10 0.82; O -0.40 2.55 1.24; O -1.95 -1.85 1.10; O 0.92 -1.48 -2.45; In 2.59 -0.42 -1.66; O 1.68 1.42 -2.20; O 0.02 -0.46 3.30; O -3.11 -0.31 -1.29; In 3.07 0.81 1.48", "H's_wavenumbers_cm⁻¹": [2628, 1222, 1116], "formation_energy_eV": {"r²SCAN": -1.27, "HSE06": -1.26, "DD-PBE0": -0.96, "HISS": -1.1, "HSE06, relaxed": -1.19}, "of_which_the_images'_correction_in_r²SCAN_eV": 0.06}, {"charge": "0", "searched_without": "any start from the hydroxyl beside trapped electrons, which with one electron may be a form too, and the lowest", "starting_structures": "2, of which 2 gave electrons to the conduction band", "no_form": "r²SCAN found none here, and the hybrids weren't tried."}, {"charge": "−1", "searched_as": "H⁻ on metal", "starting_structures": "45, of which 18 gave electrons to the conduction band and 2 went to another place or bonding", "hydrogen_is": "H on metal", "hydrogen": [{"nearest_O_Å": 2.353, "its_metals": "In at 1.76 Å (5 O)", "Bader_charge_e": -0.38}], "from_the_chosen_site_Å": 2.57, "film's_change": {"furthest_move": "O by 0.45 Å"}, "atoms_within_3.5_Å_xyz": "H 0.00 0.00 0.00; In -0.07 -0.72 -1.60; O -0.61 -1.05 2.02; O -2.35 0.87 -0.23; In -1.71 0.87 1.77; O 2.39 0.66 0.95; O -0.48 1.02 -2.61; O 0.16 -2.77 -0.71; O 2.10 -0.95 -1.78; In -1.51 -2.55 0.47; O 0.17 2.49 1.72; In 1.69 -0.81 2.39; In 1.71 2.62 0.28; O -2.39 -1.49 -1.80; Si -3.24 -0.34 -0.96", "H's_wavenumbers_cm⁻¹": [1654, 700, 542], "highest_filled_Kohn–Sham_level_with_over_8%_on_H,_where_near_or_over_the_valence_edge_eV": {"r²SCAN": -0.63, "HSE06": -1.37, "DD-PBE0": -2.06, "HISS": -2.12, "HSE06, relaxed": -1.42}, "formation_energy_eV": {"r²SCAN": 1.7, "HSE06": 1.61, "DD-PBE0": 1.29, "HISS": 1.2, "HSE06, relaxed": 1.56}, "of_which_the_images'_correction_in_r²SCAN_eV": 0.1, "to_add_for_a_free_energy_eV": {"for its H, against 0.05 bar of H₂": {"100 °C": 0.29, "250 °C": 0.41}}}, {"charge": "−1", "searched_as": "a hydroxyl beside two trapped electrons", "starting_structures": "89, of which 68 gave electrons to the conduction band, 3 trapped their charge elsewhere in the film and 2 went to another place or bonding", "hydrogen_is": "a hydroxyl", "hydrogen": [{"nearest_O_Å": 0.981, "next_O_Å": 1.72, "between_those_O_Å": 2.62, "nearest_O's_metals": "In at 2.14 Å (5 O), In at 2.38 Å (7 O), In at 2.63 Å (7 O)", "Bader_charge_e": 0.58}], "trapped_electrons": {"of_the_highest_filled_level": "In with 4 O has 19% (and gains 0.63 e), In with 5 O has 15% (and gains 0.43 e)", "closest_of_those_metals": "In–In at 3.02 Å, against 3.60 in the perfect film"}, "from_the_chosen_site_Å": 1.64, "film's_change": {"furthest_move": "O by 2.43 Å", "move_over_0.5_Å": "2 O", "bonds_broken": "2 In–O", "bonds_made": "1 In–O"}, "atoms_within_3.5_Å_xyz": "H 0.00 0.00 0.00; O -0.85 0.30 -0.38; O 1.52 0.34 0.71; In 0.80 2.31 -0.01; In -1.01 -0.82 -2.20; O -1.45 -1.36 1.75; O 1.20 -1.17 -2.07; In 0.89 -1.13 2.24; In -2.43 0.61 1.37; O -0.64 2.36 1.51; In 2.83 -0.05 -1.25; O -0.74 -2.81 -1.09; O 1.89 1.82 -1.70; O 1.85 -2.62 1.08; O -3.34 0.68 -0.56", "H's_wavenumbers_cm⁻¹": [3374, 1031, 895], "trapped_electrons'_Kohn–Sham_level_eV": {"r²SCAN": -0.22, "HSE06": -0.7, "DD-PBE0": -1.36, "HISS": -1.19, "HSE06, relaxed": -0.81}, "formation_energy_eV": {"r²SCAN": 1.65, "HSE06": 1.53, "DD-PBE0": 1.22, "HISS": 1.36, "HSE06, relaxed": 1.47}, "of_which_the_images'_correction_in_r²SCAN_eV": 0.07, "to_add_for_a_free_energy_eV": {"for its H, against 0.05 bar of H₂": {"100 °C": 0.45}}, "relaxed_at_+1,_in_r²SCAN_at_the_lower_cutoff": {"over_the_form_given_at_+1_eV": 0.18, "film's_furthest_atom_from_its_first_place_Å": 0.45}}], "level_(+1/−1)_from_the_conduction_edge_eV": {"r²SCAN": 1.46, "HSE06": 1.4, "DD-PBE0": 1.09, "HISS": 1.15, "HSE06, relaxed": 1.33}, "that_level_with_each_form_at_−1_eV": {"searched as H⁻ on metal": {"r²SCAN": 1.49, "HSE06": 1.43, "DD-PBE0": 1.12, "HISS": 1.15, "HSE06, relaxed": 1.37}, "searched as a hydroxyl beside two trapped electrons": {"r²SCAN": 1.46, "HSE06": 1.4, "DD-PBE0": 1.09, "HISS": 1.23, "HSE06, relaxed": 1.33}}, "stable_charge_at_the_conduction_edge,_before_any_hop": {"r²SCAN": "+1", "HSE06": "+1", "DD-PBE0": "+1", "HISS": "+1", "HSE06, relaxed": "+1"}, "those_methods_agree_on_it": true, "notes": ["At charge +1, the film doesn't go back once the defect is undone, but in r²SCAN stays 0.49 eV over where it began.", "In the second form at −1, in r²SCAN, the highest filled level lies over the conduction edge or within 0.3 eV of it, so in a larger cell the band may take its electrons."], "note_on_the_runs": "A run of rough relaxations has up to four, with the time of all and the steps of the longest.", "run_times": ["rough r²SCAN relaxations of a search, in our DFT code, 58 runs (152 to 153 atoms): 59 to 1,701 s each on 4 vCPUs (AMD EPYC, Intel Xeon).", "relaxations with a learned potential, and not DFT, 2 runs (153 atoms): 3 to 5 s each on one shared H100.", "r²SCAN relaxation and single point, in our DFT code, 5 runs (152 to 153 atoms): 110 to 228 s each on 8 vCPUs (AMD EPYC, Intel Xeon).", "single points in HSE06, DD-PBE0, HISS, with the search for lower states, in our DFT code, 4 runs (152 to 153 atoms): 36 to 48 s each on one H100.", "HSE06 relaxation and single point, in our DFT code, 4 runs (152 to 153 atoms): 22 to 25 s each on one H100.", "r²SCAN force constants by finite differences, in our DFT code, 3 runs (153 atoms): 250 to 321 s each on 8 vCPUs (AMD EPYC, Intel Xeon).", "the molecule H₂ in each method, in our DFT code (2 atoms): 55 s on one H200.", "single points in r²SCAN, HSE06, DD-PBE0, HISS, with the search for lower states, in our DFT code (152 atoms): 105 s on one H100.", "single points in HSE06, with the search for lower states, in our DFT code (152 atoms): 44 s on one H100."]}